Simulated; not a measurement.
{"series": "Core levels after adsorption of AlMe2(OiPr) on monoclinic HfO₂(-111)", "what_changes": "how the surface is ended", "about": "These values are gathered from the members' own records, and the series may have further members that aren't given here. A pair of members is compared in the methods that have both. The methods disagree on it if two put it in opposite orders, each by more than any stated margin, and it's otherwise too close to tell if one is within that margin. Signs are counted likewise. A percentage is null where the mean size is within the margin. Agreement between methods doesn't show that they're right.", "quantities": [{"quantity": "Al 2p3/2 binding energy from the clean face's vacuum level, in eV", "methods_and_checks": ["Plane-wave PAW DFT in VASP 6.6.1, as the difference of total energies with and without a core hole, corrected on a surface for the hole's periodic images. Each functional takes the same structure, which r²SCAN+rVV10 in our DFT code relaxed, mostly from a learned potential's proposal. Each element's binding energies are tied to one measured line, so the functionals' agreement on their size shows little, and it's their changes between members that test them. The runs have a frozen core, and on our test molecules r²SCAN's 2p shifts of Al, Si, P and S were on average 6 to 7% larger than all-electron PySCF's, by up to 0.6 eV, and some metals' were off by as large a share or more. A small shift whose initial- and final-state parts nearly cancel can be off by a larger one. A member with unlike atoms of an element gives the sort that its note names. Unless the quantity names an element, that atom can be of another element from one member to the next, as the one that binds comes first. Outside metals each face has its own zero, its vacuum level, so a change of binding energy between faces includes that of their potentials, and spectra wouldn't show it as it stands. Members can differ in their site and coverage, and their own records have the known errors."], "members": [{"member": "bare monoclinic HfO₂(-111)", "note": "2p3/2 of Al in AlMe2(OiPr), bonded to O and 2 C, and to O of the surface; its sort is unchecked against measurements", "r²SCAN": 78.27, "HSE06": 78.22, "PBEsol": 78.17}, {"member": "fluorinated monoclinic HfO₂(-111), with 18.3 F per nm²", "note": "2p3/2 of Al in AlMe2(OiPr), bonded to O and 2 C, and to F of the surface; its sort is unchecked against measurements", "r²SCAN": 80.3, "HSE06": 80.32, "PBEsol": 80.11}, {"member": "hydroxylated monoclinic HfO₂(-111), with 2.3 terminal OH and 2.3 bridging OH per nm²", "note": "2p3/2 of Al in AlMe2(OiPr), bonded to O and 2 C, and to 2 O of the surface; its sort is unchecked against measurements", "r²SCAN": 78.3, "HSE06": 78.25, "PBEsol": 78.13}], "agreement": {"margin": 0.1, "all methods": {"on_each_member's_sign": {"agree": 3, "disagree": 0}, "on_each_pair's_order": {"agree": 2, "disagree": 0, "too_close_to_tell": 1}}, "HSE06 against r²SCAN": {"on_each_member's_sign": {"agree": 3, "disagree": 0}, "on_each_pair's_order": {"agree": 2, "disagree": 0, "too_close_to_tell": 1}, "mean_difference": -0.0267, "mean_absolute_difference_as_percent_of_the_mean_size": 0.1, "mean_absolute_difference_in_changes_between_members_as_percent_of_their_mean_size": 3.4}, "PBEsol against r²SCAN": {"on_each_member's_sign": {"agree": 3, "disagree": 0}, "on_each_pair's_order": {"agree": 2, "disagree": 0, "too_close_to_tell": 1}, "mean_difference": -0.153, "mean_absolute_difference_as_percent_of_the_mean_size": 0.2, "mean_absolute_difference_in_changes_between_members_as_percent_of_their_mean_size": 4.4}}}, {"quantity": "shift from free AlMe2(OiPr)'s Al bonded to O and 2 C, in eV", "methods_and_checks": ["Plane-wave PAW DFT in VASP 6.6.1, as the difference of total energies with and without a core hole, corrected on a surface for the hole's periodic images. Each functional takes the same structure, which r²SCAN+rVV10 in our DFT code relaxed, mostly from a learned potential's proposal. Each element's binding energies are tied to one measured line, so the functionals' agreement on their size shows little, and it's their changes between members that test them. The runs have a frozen core, and on our test molecules r²SCAN's 2p shifts of Al, Si, P and S were on average 6 to 7% larger than all-electron PySCF's, by up to 0.6 eV, and some metals' were off by as large a share or more. A small shift whose initial- and final-state parts nearly cancel can be off by a larger one. A member with unlike atoms of an element gives the sort that its note names. Unless the quantity names an element, that atom can be of another element from one member to the next, as the one that binds comes first. Outside metals each face has its own zero, its vacuum level, so a change of binding energy between faces includes that of their potentials, and spectra wouldn't show it as it stands. Members can differ in their site and coverage, and their own records have the known errors."], "members": [{"member": "bare monoclinic HfO₂(-111)", "note": "2p3/2 of Al in AlMe2(OiPr), bonded to O and 2 C, and to O of the surface; counted from free AlMe2(OiPr)'s Al bonded to O and 2 C; its sort is unchecked against measurements", "r²SCAN": -1.17, "HSE06": -1.21, "PBEsol": -1.2}, {"member": "fluorinated monoclinic HfO₂(-111), with 18.3 F per nm²", "note": "2p3/2 of Al in AlMe2(OiPr), bonded to O and 2 C, and to F of the surface; counted from free AlMe2(OiPr)'s Al bonded to O and 2 C; its sort is unchecked against measurements", "r²SCAN": 0.86, "HSE06": 0.89, "PBEsol": 0.73}, {"member": "hydroxylated monoclinic HfO₂(-111), with 2.3 terminal OH and 2.3 bridging OH per nm²", "note": "2p3/2 of Al in AlMe2(OiPr), bonded to O and 2 C, and to 2 O of the surface; counted from free AlMe2(OiPr)'s Al bonded to O and 2 C; its sort is unchecked against measurements", "r²SCAN": -1.14, "HSE06": -1.18, "PBEsol": -1.25}], "agreement": {"margin": 0.1, "all methods": {"on_each_member's_sign": {"agree": 3, "disagree": 0}, "on_each_pair's_order": {"agree": 2, "disagree": 0, "too_close_to_tell": 1}}, "HSE06 against r²SCAN": {"on_each_member's_sign": {"agree": 3, "disagree": 0}, "on_each_pair's_order": {"agree": 2, "disagree": 0, "too_close_to_tell": 1}, "mean_difference": -0.0167, "mean_absolute_difference_as_percent_of_the_mean_size": 3.5, "mean_absolute_difference_in_changes_between_members_as_percent_of_their_mean_size": 3.4}, "PBEsol against r²SCAN": {"on_each_member's_sign": {"agree": 3, "disagree": 0}, "on_each_pair's_order": {"agree": 2, "disagree": 0, "too_close_to_tell": 1}, "mean_difference": -0.09, "mean_absolute_difference_as_percent_of_the_mean_size": 8.5, "mean_absolute_difference_in_changes_between_members_as_percent_of_their_mean_size": 4.9}}}, {"quantity": "O 1s binding energy from the clean face's vacuum level, in eV", "methods_and_checks": ["Plane-wave PAW DFT in VASP 6.6.1, as the difference of total energies with and without a core hole, corrected on a surface for the hole's periodic images. Each functional takes the same structure, which r²SCAN+rVV10 in our DFT code relaxed, mostly from a learned potential's proposal. Each element's binding energies are tied to one measured line, so the functionals' agreement on their size shows little, and it's their changes between members that test them. The runs have a frozen core, and on our test molecules r²SCAN's 2p shifts of Al, Si, P and S were on average 6 to 7% larger than all-electron PySCF's, by up to 0.6 eV, and some metals' were off by as large a share or more. A small shift whose initial- and final-state parts nearly cancel can be off by a larger one. A member with unlike atoms of an element gives the sort that its note names. Unless the quantity names an element, that atom can be of another element from one member to the next, as the one that binds comes first. Outside metals each face has its own zero, its vacuum level, so a change of binding energy between faces includes that of their potentials, and spectra wouldn't show it as it stands. Members can differ in their site and coverage, and their own records have the known errors."], "members": [{"member": "bare monoclinic HfO₂(-111)", "note": "1s of O in AlMe2(OiPr), bonded to C and Al, and to Hf of the surface; its sort is unchecked against measurements", "r²SCAN": 536.95, "HSE06": 536.92, "PBEsol": 537.03}, {"member": "fluorinated monoclinic HfO₂(-111), with 18.3 F per nm²", "note": "1s of O in AlMe2(OiPr), bonded to C and Al, and to Hf of the surface; its sort is unchecked against measurements", "r²SCAN": 539.25, "HSE06": 539.32, "PBEsol": 539.23}, {"member": "hydroxylated monoclinic HfO₂(-111), with 2.3 terminal OH and 2.3 bridging OH per nm²", "note": "1s of O in AlMe2(OiPr), bonded to C and Al, and to Hf of the surface; its sort is unchecked against measurements", "r²SCAN": 536.35, "HSE06": 536.33, "PBEsol": 536.45}], "agreement": {"margin": 0.1, "all methods": {"on_each_member's_sign": {"agree": 3, "disagree": 0}, "on_each_pair's_order": {"agree": 3, "disagree": 0}}, "HSE06 against r²SCAN": {"on_each_member's_sign": {"agree": 3, "disagree": 0}, "on_each_pair's_order": {"agree": 3, "disagree": 0}, "mean_difference": 0.00667, "mean_absolute_difference_as_percent_of_the_mean_size": 0.0, "mean_absolute_difference_in_changes_between_members_as_percent_of_their_mean_size": 3.4}, "PBEsol against r²SCAN": {"on_each_member's_sign": {"agree": 3, "disagree": 0}, "on_each_pair's_order": {"agree": 3, "disagree": 0}, "mean_difference": 0.0533, "mean_absolute_difference_as_percent_of_the_mean_size": 0.0, "mean_absolute_difference_in_changes_between_members_as_percent_of_their_mean_size": 4.1}}}, {"quantity": "shift from free AlMe2(OiPr)'s O bonded to C and Al, in eV", "methods_and_checks": ["Plane-wave PAW DFT in VASP 6.6.1, as the difference of total energies with and without a core hole, corrected on a surface for the hole's periodic images. Each functional takes the same structure, which r²SCAN+rVV10 in our DFT code relaxed, mostly from a learned potential's proposal. Each element's binding energies are tied to one measured line, so the functionals' agreement on their size shows little, and it's their changes between members that test them. The runs have a frozen core, and on our test molecules r²SCAN's 2p shifts of Al, Si, P and S were on average 6 to 7% larger than all-electron PySCF's, by up to 0.6 eV, and some metals' were off by as large a share or more. A small shift whose initial- and final-state parts nearly cancel can be off by a larger one. A member with unlike atoms of an element gives the sort that its note names. Unless the quantity names an element, that atom can be of another element from one member to the next, as the one that binds comes first. Outside metals each face has its own zero, its vacuum level, so a change of binding energy between faces includes that of their potentials, and spectra wouldn't show it as it stands. Members can differ in their site and coverage, and their own records have the known errors."], "members": [{"member": "bare monoclinic HfO₂(-111)", "note": "1s of O in AlMe2(OiPr), bonded to C and Al, and to Hf of the surface; counted from free AlMe2(OiPr)'s O bonded to C and Al; its sort is unchecked against measurements", "r²SCAN": 0.15, "HSE06": 0.18, "PBEsol": 0.11}, {"member": "fluorinated monoclinic HfO₂(-111), with 18.3 F per nm²", "note": "1s of O in AlMe2(OiPr), bonded to C and Al, and to Hf of the surface; counted from free AlMe2(OiPr)'s O bonded to C and Al; its sort is unchecked against measurements", "r²SCAN": 2.45, "HSE06": 2.57, "PBEsol": 2.31}, {"member": "hydroxylated monoclinic HfO₂(-111), with 2.3 terminal OH and 2.3 bridging OH per nm²", "note": "1s of O in AlMe2(OiPr), bonded to C and Al, and to Hf of the surface; counted from free AlMe2(OiPr)'s O bonded to C and Al; its sort is unchecked against measurements", "r²SCAN": -0.45, "HSE06": -0.42, "PBEsol": -0.47}], "agreement": {"margin": 0.1, "all methods": {"on_each_member's_sign": {"agree": 3, "disagree": 0}, "on_each_pair's_order": {"agree": 3, "disagree": 0}}, "HSE06 against r²SCAN": {"on_each_member's_sign": {"agree": 3, "disagree": 0}, "on_each_pair's_order": {"agree": 3, "disagree": 0}, "mean_difference": 0.06, "mean_absolute_difference_as_percent_of_the_mean_size": 5.9, "mean_absolute_difference_in_changes_between_members_as_percent_of_their_mean_size": 3.1}, "PBEsol against r²SCAN": {"on_each_member's_sign": {"agree": 3, "disagree": 0}, "on_each_pair's_order": {"agree": 3, "disagree": 0}, "mean_difference": -0.0667, "mean_absolute_difference_as_percent_of_the_mean_size": 6.6, "mean_absolute_difference_in_changes_between_members_as_percent_of_their_mean_size": 4.1}}}, {"quantity": "C 1s binding energy from the clean face's vacuum level, in eV", "methods_and_checks": ["Plane-wave PAW DFT in VASP 6.6.1, as the difference of total energies with and without a core hole, corrected on a surface for the hole's periodic images. Each functional takes the same structure, which r²SCAN+rVV10 in our DFT code relaxed, mostly from a learned potential's proposal. Each element's binding energies are tied to one measured line, so the functionals' agreement on their size shows little, and it's their changes between members that test them. The runs have a frozen core, and on our test molecules r²SCAN's 2p shifts of Al, Si, P and S were on average 6 to 7% larger than all-electron PySCF's, by up to 0.6 eV, and some metals' were off by as large a share or more. A small shift whose initial- and final-state parts nearly cancel can be off by a larger one. A member with unlike atoms of an element gives the sort that its note names. Unless the quantity names an element, that atom can be of another element from one member to the next, as the one that binds comes first. Outside metals each face has its own zero, its vacuum level, so a change of binding energy between faces includes that of their potentials, and spectra wouldn't show it as it stands. Members can differ in their site and coverage, and their own records have the known errors."], "members": [{"member": "bare monoclinic HfO₂(-111)", "note": "1s of C in AlMe2(OiPr), bonded to 3 H and Al, and to Hf of the surface; its sort is unchecked against measurements", "r²SCAN": 288.75, "HSE06": 288.8, "PBEsol": 288.83}, {"member": "fluorinated monoclinic HfO₂(-111), with 18.3 F per nm²", "note": "1s of C in AlMe2(OiPr), bonded to 3 H and C, and to Hf of the surface; its sort is unchecked against measurements", "r²SCAN": 292.32, "HSE06": 292.41, "PBEsol": 292.22}, {"member": "hydroxylated monoclinic HfO₂(-111), with 2.3 terminal OH and 2.3 bridging OH per nm²", "note": "1s of C in AlMe2(OiPr), bonded to 3 H and Al, and to Hf of the surface; its sort is unchecked against measurements", "r²SCAN": 288.12, "HSE06": 288.16, "PBEsol": 288.2}]}, {"quantity": "shift from free AlMe2(OiPr)'s C bonded to 3 H and Al, in eV", "methods_and_checks": ["Plane-wave PAW DFT in VASP 6.6.1, as the difference of total energies with and without a core hole, corrected on a surface for the hole's periodic images. Each functional takes the same structure, which r²SCAN+rVV10 in our DFT code relaxed, mostly from a learned potential's proposal. Each element's binding energies are tied to one measured line, so the functionals' agreement on their size shows little, and it's their changes between members that test them. The runs have a frozen core, and on our test molecules r²SCAN's 2p shifts of Al, Si, P and S were on average 6 to 7% larger than all-electron PySCF's, by up to 0.6 eV, and some metals' were off by as large a share or more. A small shift whose initial- and final-state parts nearly cancel can be off by a larger one. A member with unlike atoms of an element gives the sort that its note names. Unless the quantity names an element, that atom can be of another element from one member to the next, as the one that binds comes first. Outside metals each face has its own zero, its vacuum level, so a change of binding energy between faces includes that of their potentials, and spectra wouldn't show it as it stands. Members can differ in their site and coverage, and their own records have the known errors."], "members": [{"member": "bare monoclinic HfO₂(-111)", "note": "1s of C in AlMe2(OiPr), bonded to 3 H and Al, and to Hf of the surface; counted from free AlMe2(OiPr)'s C bonded to 3 H and Al; its sort is unchecked against measurements", "r²SCAN": -0.78, "HSE06": -0.77, "PBEsol": -0.81}, {"member": "fluorinated monoclinic HfO₂(-111), with 18.3 F per nm²", "note": "1s of C in AlMe2(OiPr), bonded to 3 H and Al; counted from free AlMe2(OiPr)'s C bonded to 3 H and Al; its sort is unchecked against measurements", "r²SCAN": -0.12, "HSE06": -0.07, "PBEsol": -0.18}, {"member": "hydroxylated monoclinic HfO₂(-111), with 2.3 terminal OH and 2.3 bridging OH per nm²", "note": "1s of C in AlMe2(OiPr), bonded to 3 H and Al, and to Hf of the surface; counted from free AlMe2(OiPr)'s C bonded to 3 H and Al (the one at 289.62 eV in r²SCAN, 1.95 Å from its heavy neighbour); its sort is unchecked against measurements", "r²SCAN": -1.5, "HSE06": -1.5, "PBEsol": -1.52}], "agreement": {"margin": 0.1, "all methods": {"on_each_member's_sign": {"agree": 2, "disagree": 0, "too_close_to_tell": 1}, "on_each_pair's_order": {"agree": 3, "disagree": 0}}, "HSE06 against r²SCAN": {"on_each_member's_sign": {"agree": 2, "disagree": 0, "too_close_to_tell": 1}, "on_each_pair's_order": {"agree": 3, "disagree": 0}, "mean_difference": 0.02, "mean_absolute_difference_as_percent_of_the_mean_size": 2.5, "mean_absolute_difference_in_changes_between_members_as_percent_of_their_mean_size": 3.6}, "PBEsol against r²SCAN": {"on_each_member's_sign": {"agree": 3, "disagree": 0}, "on_each_pair's_order": {"agree": 3, "disagree": 0}, "mean_difference": -0.0367, "mean_absolute_difference_as_percent_of_the_mean_size": 4.6, "mean_absolute_difference_in_changes_between_members_as_percent_of_their_mean_size": 2.9}}}, {"quantity": "shift from free AlMe2(OiPr)'s C bonded to H, O and 2 C, in eV", "methods_and_checks": ["Plane-wave PAW DFT in VASP 6.6.1, as the difference of total energies with and without a core hole, corrected on a surface for the hole's periodic images. Each functional takes the same structure, which r²SCAN+rVV10 in our DFT code relaxed, mostly from a learned potential's proposal. Each element's binding energies are tied to one measured line, so the functionals' agreement on their size shows little, and it's their changes between members that test them. The runs have a frozen core, and on our test molecules r²SCAN's 2p shifts of Al, Si, P and S were on average 6 to 7% larger than all-electron PySCF's, by up to 0.6 eV, and some metals' were off by as large a share or more. A small shift whose initial- and final-state parts nearly cancel can be off by a larger one. A member with unlike atoms of an element gives the sort that its note names. Unless the quantity names an element, that atom can be of another element from one member to the next, as the one that binds comes first. Outside metals each face has its own zero, its vacuum level, so a change of binding energy between faces includes that of their potentials, and spectra wouldn't show it as it stands. Members can differ in their site and coverage, and their own records have the known errors."], "members": [{"member": "bare monoclinic HfO₂(-111)", "note": "1s of C in AlMe2(OiPr), bonded to H, O and 2 C; counted from free AlMe2(OiPr)'s C bonded to H, O and 2 C; its sort is unchecked against measurements", "r²SCAN": -0.06, "HSE06": -0.04, "PBEsol": -0.13}, {"member": "fluorinated monoclinic HfO₂(-111), with 18.3 F per nm²", "note": "1s of C in AlMe2(OiPr), bonded to H, O and 2 C; counted from free AlMe2(OiPr)'s C bonded to H, O and 2 C; its sort is unchecked against measurements", "r²SCAN": 1.93, "HSE06": 2.02, "PBEsol": 1.8}, {"member": "hydroxylated monoclinic HfO₂(-111), with 2.3 terminal OH and 2.3 bridging OH per nm²", "note": "1s of C in AlMe2(OiPr), bonded to H, O and 2 C; counted from free AlMe2(OiPr)'s C bonded to H, O and 2 C; its sort is unchecked against measurements", "r²SCAN": -0.85, "HSE06": -0.83, "PBEsol": -0.88}], "agreement": {"margin": 0.1, "all methods": {"on_each_member's_sign": {"agree": 2, "disagree": 0, "too_close_to_tell": 1}, "on_each_pair's_order": {"agree": 3, "disagree": 0}}, "HSE06 against r²SCAN": {"on_each_member's_sign": {"agree": 2, "disagree": 0, "too_close_to_tell": 1}, "on_each_pair's_order": {"agree": 3, "disagree": 0}, "mean_difference": 0.0433, "mean_absolute_difference_as_percent_of_the_mean_size": 4.6, "mean_absolute_difference_in_changes_between_members_as_percent_of_their_mean_size": 2.5}, "PBEsol against r²SCAN": {"on_each_member's_sign": {"agree": 2, "disagree": 0, "too_close_to_tell": 1}, "on_each_pair's_order": {"agree": 3, "disagree": 0}, "mean_difference": -0.0767, "mean_absolute_difference_as_percent_of_the_mean_size": 8.1, "mean_absolute_difference_in_changes_between_members_as_percent_of_their_mean_size": 3.6}}}, {"quantity": "shift from free AlMe2(OiPr)'s C bonded to 3 H and C, in eV", "methods_and_checks": ["Plane-wave PAW DFT in VASP 6.6.1, as the difference of total energies with and without a core hole, corrected on a surface for the hole's periodic images. Each functional takes the same structure, which r²SCAN+rVV10 in our DFT code relaxed, mostly from a learned potential's proposal. Each element's binding energies are tied to one measured line, so the functionals' agreement on their size shows little, and it's their changes between members that test them. The runs have a frozen core, and on our test molecules r²SCAN's 2p shifts of Al, Si, P and S were on average 6 to 7% larger than all-electron PySCF's, by up to 0.6 eV, and some metals' were off by as large a share or more. A small shift whose initial- and final-state parts nearly cancel can be off by a larger one. A member with unlike atoms of an element gives the sort that its note names. Unless the quantity names an element, that atom can be of another element from one member to the next, as the one that binds comes first. Outside metals each face has its own zero, its vacuum level, so a change of binding energy between faces includes that of their potentials, and spectra wouldn't show it as it stands. Members can differ in their site and coverage, and their own records have the known errors."], "members": [{"member": "bare monoclinic HfO₂(-111)", "note": "1s of C in AlMe2(OiPr), bonded to 3 H and C; counted from free AlMe2(OiPr)'s C bonded to 3 H and C; its sort is unchecked against measurements", "r²SCAN": -0.37, "HSE06": -0.36, "PBEsol": -0.42}, {"member": "fluorinated monoclinic HfO₂(-111), with 18.3 F per nm²", "note": "1s of C in AlMe2(OiPr), bonded to 3 H and C, and to Hf of the surface; counted from free AlMe2(OiPr)'s C bonded to 3 H and C; its sort is unchecked against measurements", "r²SCAN": 2.03, "HSE06": 2.11, "PBEsol": 1.9}, {"member": "hydroxylated monoclinic HfO₂(-111), with 2.3 terminal OH and 2.3 bridging OH per nm²", "note": "1s of C in AlMe2(OiPr), bonded to 3 H and C; counted from free AlMe2(OiPr)'s C bonded to 3 H and C; its sort is unchecked against measurements", "r²SCAN": -0.93, "HSE06": -0.92, "PBEsol": -0.97}], "agreement": {"margin": 0.1, "all methods": {"on_each_member's_sign": {"agree": 3, "disagree": 0}, "on_each_pair's_order": {"agree": 3, "disagree": 0}}, "HSE06 against r²SCAN": {"on_each_member's_sign": {"agree": 3, "disagree": 0}, "on_each_pair's_order": {"agree": 3, "disagree": 0}, "mean_difference": 0.0333, "mean_absolute_difference_as_percent_of_the_mean_size": 3.0, "mean_absolute_difference_in_changes_between_members_as_percent_of_their_mean_size": 2.4}, "PBEsol against r²SCAN": {"on_each_member's_sign": {"agree": 3, "disagree": 0}, "on_each_pair's_order": {"agree": 3, "disagree": 0}, "mean_difference": -0.0733, "mean_absolute_difference_as_percent_of_the_mean_size": 6.6, "mean_absolute_difference_in_changes_between_members_as_percent_of_their_mean_size": 3.0}}}, {"quantity": "shift from the substrate's own line, of a surface atom that the species has changed, in eV", "methods_and_checks": ["Plane-wave PAW DFT in VASP 6.6.1, as the difference of total energies with and without a core hole, corrected on a surface for the hole's periodic images. Each functional takes the same structure, which r²SCAN+rVV10 in our DFT code relaxed, mostly from a learned potential's proposal. Each element's binding energies are tied to one measured line, so the functionals' agreement on their size shows little, and it's their changes between members that test them. The runs have a frozen core, and on our test molecules r²SCAN's 2p shifts of Al, Si, P and S were on average 6 to 7% larger than all-electron PySCF's, by up to 0.6 eV, and some metals' were off by as large a share or more. A small shift whose initial- and final-state parts nearly cancel can be off by a larger one. A member with unlike atoms of an element gives the sort that its note names. Unless the quantity names an element, that atom can be of another element from one member to the next, as the one that binds comes first. Outside metals each face has its own zero, its vacuum level, so a change of binding energy between faces includes that of their potentials, and spectra wouldn't show it as it stands. Members can differ in their site and coverage, and their own records have the known errors."], "members": [{"member": "bare monoclinic HfO₂(-111)", "note": "4f7/2 of surface Hf bonded to 6 O, and to O of the species; its sort is unchecked against measurements", "r²SCAN": 0.06, "HSE06": 0.08, "PBEsol": 0.04}, {"member": "fluorinated monoclinic HfO₂(-111), with 18.3 F per nm²", "note": "4f7/2 of surface Hf bonded to 4 F and O, and to O and C of the species; its own record has a doubt; its sort is unchecked against measurements. Its energy was slow to settle, probably as electrons drifted into a level that the hole pulls down, so every functional's value may include some or all of that transfer.", "HSE06": 1.25, "PBEsol": 1.15}, {"member": "hydroxylated monoclinic HfO₂(-111), with 2.3 terminal OH and 2.3 bridging OH per nm²", "note": "4f7/2 of surface Hf bonded to 6 O, and to O of the species; its sort is unchecked against measurements", "r²SCAN": 0.14, "HSE06": 0.16, "PBEsol": 0.13}]}]}